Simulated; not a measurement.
{"subject": "Diffusion of one Sn adatom at a B step (with a triangular microfacet) of Ti(0001)", "series": ["Adatoms at a B step (with a triangular microfacet) of Ti(0001), in which the adatom changes", "Sn adatoms at a B step (with a triangular microfacet) of metals' close-packed faces, in which the substrate's metal changes"], "substrate": "The cell has Ti₁₀₈ and one adatom, in 8.70 × 20.62 Å at 90°, and is 25.3 Å high. It was cut from the hcp crystal (a = 2.901 Å in PBEsol, and r²SCAN+rVV10's c/a of 1.580), with close-packed rows along x, and its lowest 54 atoms are held. The slab is the vicinal (1 0 -1 8) face, whose straight steps have no kinks and lie only four or five rows apart. In PBEsol the slab's moments of over 0.3 μB are of both signs. The clean slab was relaxed in each semilocal method, also from one random shake, which found nothing lower by over 0.02 eV. No other reconstruction was tried, whatever the real face does.", "method": {"PBEsol": "Plane-wave PAW in the DFT code, with a cutoff of 420 eV (the middle of a smooth one), 4 × 2 k-points shifted off Γ, Gaussian smearing of 0.15 eV extrapolated to zero, and a dipole correction. Spin is collinear, with a free moment. Each site and saddle is converged to 0.03 eV/Å on DFT's own forces, and each saddle's DFT curvature along its path is negative or nearly zero, unless a doubt says otherwise. Forces had an SCF tolerance of 1e-6 eV an atom, which is looser than the default. Each energy had the default, and the program's search for lower electronic states. In a magnetic slab that search keeps the order of the slab's moments.", "r²SCAN+rVV10": "Converged in the same way at its own lattice constant (+0.9%), with a cutoff of 450 eV. PBEsol's points didn't give its barriers, so it had a search of its own, from those paths.", "RPBE": "Converged in the same way at its own lattice constant (+2.3%), with a cutoff of 420 eV. Its points began at PBEsol's, and it had no search of its own for other sites or paths.", "search": "The learned potential PET-MAD-S v1.6.0, corrected to this case's 49 PBEsol points, proposed the structures. From 21 unlike places it found 6 sites and traced 6 paths between sites, and 1 exchange with one surface atom, of which DFT followed the lowest if it came within about 0.6 eV of the hops. Every energy here is DFT's, but which sites a saddle joins, and the stability of each point in other directions, rest on that corrected potential.", "left_out": "The energies have no zero-point or thermal part, and no spin–orbit coupling. The cell is neutral, and the surface has no defects but those named."}, "known_errors": ["Against 5 measured barriers along steps, r²SCAN+rVV10's median error is 35% (0.27 eV), and against 10 measured Ehrlich–Schwoebel barriers it is 0.15 eV (120% of their mean size), with 0.68 eV the worst. PBEsol's are 39% and 136%, and RPBE's 30% and 98%. Always guessing the median measured value would err by 18% and 0.05 eV (44%), so both miss our marks. It was noticed afterwards that one measured descent probably counts from a trap at the step's brink. Counted so, r²SCAN+rVV10's median error falls to 0.10 eV (85%), which still misses. Real steps have kinks, at which descent can be easier. On flat faces, mostly of metals, r²SCAN+rVV10's barriers have a median error of 26% against 87 measurements, which misses our mark of 20%.", "Against 26 measured adsorption energies of metal atoms, nearly all on metals, r²SCAN+rVV10's median error is 26% (0.53 eV; always guessing the measured median gives 15%), and it binds too strongly in 21. That misses our mark of 10%.", "A harder search from other starts, begun on another potential, was made for 7 random cases of this sort (1 slower one had not ended, and may do worse). It changed none of 27 barriers by over 0.03 eV, and 1 more had a value in only one of the searches. Rearranged structures are only met by chance, and it met one over 0.1 eV below the usual search's lowest in none of those cases.", "In 4 random cases at steps, one more layer with a finer k-mesh and more vacuum changed barriers by a mean of 0.02 eV (4% of their mean size) and at most 0.05 eV, and adsorption energies by a mean of 0.01 eV (1% or less of their mean size) and at most 0.01 eV. It changed one case's Ehrlich–Schwoebel barriers by more, from +0.09 to -0.06 eV by a hop, and from -0.07 to -0.16 by exchange. Wider terraces weren't tried. "], "meanings": "An adsorption energy is from the clean slab and the free atom, and is negative where the atom binds. The terrace's hop runs along the step, between the first and second rows behind the edge's own. A barrier for descending counts from the lowest site at the brink, or from the terrace's if the brink has none. An Ehrlich–Schwoebel barrier is the descent's saddle less that of the terrace's hop. In an exchange the adatom takes the place of an atom of the edge, and pushes it out to the step's foot. Exchange on the terrace and along the foot isn't covered, though on some (100) faces it is the terrace's easier move.", "doubts": ["Some of these results are doubtful; see the notes after them."], "energies_eV": {"barrier for hopping along the step's foot": {"PBEsol": 0.095, "RPBE": 0.112}, "barrier for descending by a hop": {"PBEsol": 1.074, "r²SCAN+rVV10": 0.897, "RPBE": 1.081}, "Ehrlich–Schwoebel barrier, by a hop": {"PBEsol": 1.003, "RPBE": 0.93}, "barrier for descending by exchange": {"PBEsol": 0.073, "r²SCAN+rVV10": 0.062}, "Ehrlich–Schwoebel barrier, by exchange": {"PBEsol": 0.002, "RPBE": -0.02}, "energy at the step's foot, from the terrace": {"PBEsol": -0.577, "r²SCAN+rVV10": -0.722, "RPBE": -0.527}, "adsorption energy at the step's foot": {"PBEsol": -5.197, "r²SCAN+rVV10": -5.08, "RPBE": -4.265}, "adsorption energy in the rearranged structure": {"PBEsol": -5.653}}, "not_found": ["r²SCAN+rVV10 has no barrier for hopping on the terrace, as it didn't converge on a saddle at the top of the path.", "The barrier for hopping along the step's foot isn't given in r²SCAN+rVV10, as its route has two near copies of one saddle at unlike heights, and in unlike magnetic states of the step's edge."], "agreement_between_methods": ["The barrier for hopping along the step's foot spans 0.017 eV among these 2 methods, or 16% of their mean size.", "The adsorption energy at the step's foot spans 0.932 eV among these 3 methods, or 19% of their mean size.", "Of descent by a hop and descent by exchange, descent by exchange is lower in PBEsol, r²SCAN+rVV10 and RPBE."], "rates_per_second": {"about": "At 25, 100, 250 and 400 °C, for crossing one copy of that saddle from the site that its barrier counts from, by transition-state theory with no tunnelling or recrossing. Every method takes PBEsol's prefactors, which treat the adatom alone, on a held slab, as a quantum harmonic oscillator. The prefactors haven't been checked against measurements, and an error of 0.1 eV in a barrier changes a rate 49-fold at 25 °C and 5.6-fold at 400 °C.", "hopping on the terrace": {"prefactor": "1.9e12, 1.9e12, 1.9e12, 1.9e12 (from vibrations of 1.7, 1.8 and 3.8 THz at the site, and 1.6 and 3.7 THz across the saddle)", "note": "The barrier is under 3 kT from 250 °C in PBEsol and RPBE. The motion is then no longer by separate hops, and the rate is only a scale.", "PBEsol": "1.2e10, 3.2e10, 1.0e11, 2.0e11", "RPBE": "2.8e10, 6.6e10, 1.7e11, 2.9e11", "fastest_over_slowest": "2.4, 2, 1.7, 1.5"}, "hopping along the step's foot": {"prefactor": "1.8e12, 1.8e12, 1.8e12, 1.8e12 (from vibrations of 1.8, 3.3 and 3.8 THz at the site, and 3.2 and 3.9 THz across the saddle)", "note": "The barrier is under 3 kT from 100 °C in PBEsol, and from 250 °C in RPBE. The motion is then no longer by separate hops, and the rate is only a scale.", "PBEsol": "4.5e10, 9.5e10, 2.2e11, 3.5e11", "RPBE": "2.3e10, 5.6e10, 1.5e11, 2.6e11", "fastest_over_slowest": "1.9, 1.7, 1.5, 1.3"}, "descending by a hop": {"prefactor": "9.7e11, 9.7e11, 9.8e11, 9.8e11 (from vibrations of 1.7, 1.8 and 3.8 THz at the site, and 3.1 and 3.7 THz across the saddle)", "PBEsol": "6.8e-7, 3.0e-3, 4.4e1, 8.9e3", "r²SCAN+rVV10": "6.7e-4, 7.5e-1, 2.2e3, 1.9e5", "RPBE": "5.2e-7, 2.4e-3, 3.8e1, 7.9e3", "fastest_over_slowest": "1.3e3, 3.1e2, 59, 24"}, "descending by exchange": {"prefactor": "1.9e12, 1.9e12, 1.9e12, 1.9e12 (assumed to be that for hopping on the terrace, so these rates may be tenfold off or more)", "note": "The barrier is under 3 kT from 25 °C in PBEsol and r²SCAN+rVV10, and from 250 °C in RPBE. The motion is then no longer by separate hops, and the rate is only a scale.", "PBEsol": "1.1e11, 1.9e11, 3.7e11, 5.3e11", "r²SCAN+rVV10": "1.7e11, 2.7e11, 4.8e11, 6.5e11", "RPBE": "1.2e10, 3.2e10, 1.0e11, 2.0e11", "fastest_over_slowest": "15, 8.5, 4.6, 3.3"}}, "sites_and_saddles_in_PBEsol": {"terrace site": {"nearest_neighbours_A": "1 Ti at 2.78, 2 Ti at 2.80", "distance_beyond_the_edge's_row_A": -4.07, "height_over_the_edge's_row_A": 2.34, "most_displaced_atom_of_the_slab": "Ti, by 0.14 Å", "adatom's_Hirshfeld_moment_muB_along_the_top_layer's": 0.0, "change_in_the_work_function_eV": 0.07, "atoms_around_the_adatom_A": "Sn 0.00 0.00 0.00; Ti 0.00 2.03 -1.89; Ti -1.40 -0.48 -2.38; Ti 1.41 -0.48 -2.38; Ti -2.90 1.99 -1.70; Ti 2.90 1.99 -1.70; Ti 0.00 -3.08 -2.76"}, "saddle on the terrace": {"nearest_neighbours_A": "1 Ti at 2.70, 2 Ti at 2.87", "distance_beyond_the_edge's_row_A": -3.75, "height_over_the_edge's_row_A": 2.27, "most_displaced_atom_of_the_slab": "Ti, by 0.23 Å", "adatom's_Hirshfeld_moment_muB_along_the_top_layer's": 0.0, "change_in_the_work_function_eV": 0.06, "adatom's_rough_share_of_the_motion_along_the_path": 0.76, "atoms_around_the_adatom_A": "Sn 0.00 0.00 0.00; Ti 0.00 -0.84 -2.56; Ti 1.44 1.69 -1.82; Ti -1.44 1.69 -1.82; Ti 2.78 -0.85 -2.22; Ti -2.78 -0.85 -2.22"}, "site at the brink": {"energy_over_the_terrace_site_eV": 0.061, "nearest_neighbours_A": "1 Ti at 2.78, 1 Ti at 2.79, 1 Ti at 2.80", "distance_beyond_the_edge's_row_A": -1.55, "height_over_the_edge's_row_A": 2.32, "most_displaced_atom_of_the_slab": "Ti, by 0.10 Å", "adatom's_Hirshfeld_moment_muB_along_the_top_layer's": 0.0, "change_in_the_work_function_eV": 0.14, "atoms_around_the_adatom_A": "Sn 0.00 0.00 0.00; Ti 1.40 -0.37 -2.38; Ti -1.43 -0.37 -2.37; Ti -0.02 2.04 -1.92; Ti 2.88 2.01 -1.84; Ti -2.92 2.01 -1.84; Ti -0.02 -2.99 -2.79"}, "saddle of the descent by a hop": {"energy_over_the_terrace_site_eV": 1.134, "nearest_neighbours_A": "1 Ti at 2.65, 1 Ti at 2.70", "distance_beyond_the_edge's_row_A": 0.76, "height_over_the_edge's_row_A": 1.55, "most_displaced_atom_of_the_slab": "Ti, by 0.61 Å", "adatom's_Hirshfeld_moment_muB_along_the_top_layer's": 0.0, "change_in_the_work_function_eV": 0.19, "adatom's_rough_share_of_the_motion_along_the_path": 0.94, "atoms_around_the_adatom_A": "Sn 0.00 0.00 0.00; Ti -1.64 -0.58 -2.00; Ti 2.09 -0.40 -1.67; Ti 0.33 -2.59 -1.99; Ti 0.32 0.56 -3.46; Ti -1.19 2.94 -2.89"}, "saddle of the descent by exchange": {"energy_over_the_terrace_site_eV": 0.134, "nearest_neighbours_A": "1 Ti at 2.74, 1 Ti at 2.75, 1 Ti at 2.90, 1 Ti at 3.26", "distance_beyond_the_edge's_row_A": -1.27, "height_over_the_edge's_row_A": 2.16, "most_displaced_atom_of_the_slab": "Ti, by 0.31 Å", "adatom's_Hirshfeld_moment_muB_along_the_top_layer's": 0.0, "change_in_the_work_function_eV": 0.14, "adatom's_rough_share_of_the_motion_along_the_path": 0.2, "atoms_around_the_adatom_A": "Sn 0.00 0.00 0.00; Ti 1.02 -0.82 -2.40; Ti -0.49 2.02 -1.80; Ti -1.82 -0.66 -2.16; Ti 2.23 1.61 -1.75; Ti -3.32 1.72 -1.74"}, "site at the step's foot": {"energy_over_the_terrace_site_eV": -0.577, "nearest_neighbours_A": "1 Ti at 2.72, 1 Ti at 2.76, 1 Ti at 2.93, 1 Ti at 3.00, 1 Ti at 3.12", "distance_beyond_the_edge's_row_A": 2.39, "height_over_the_edge's_row_A": 0.13, "most_displaced_atom_of_the_slab": "Ti, by 0.36 Å", "adatom's_Hirshfeld_moment_muB_along_the_top_layer's": 0.0, "change_in_the_work_function_eV": 0.11, "atoms_around_the_adatom_A": "Sn 0.00 0.00 0.00; Ti -0.84 1.40 -2.17; Ti -0.83 -2.57 -0.55; Ti 0.63 -1.26 -2.57; Ti 2.04 1.11 -1.91; Ti 2.02 -2.29 -0.61; Ti -2.22 -1.20 -2.41; Ti 0.59 3.76 -1.36"}, "saddle along the step's foot": {"energy_over_the_terrace_site_eV": -0.482, "nearest_neighbours_A": "1 Ti at 2.66, 1 Ti at 2.75, 1 Ti at 3.07, 1 Ti at 3.10", "distance_beyond_the_edge's_row_A": 2.44, "height_over_the_edge's_row_A": 0.09, "most_displaced_atom_of_the_slab": "Ti, by 0.48 Å", "adatom's_Hirshfeld_moment_muB_along_the_top_layer's": 0.0, "change_in_the_work_function_eV": 0.09, "adatom's_rough_share_of_the_motion_along_the_path": 0.84, "atoms_around_the_adatom_A": "Sn 0.00 0.00 0.00; Ti -0.04 1.40 -2.27; Ti -0.04 -2.70 -0.54; Ti 1.38 -1.29 -2.43; Ti -1.46 -1.28 -2.42; Ti 2.79 1.05 -1.82; Ti -2.87 1.06 -1.81; Ti 2.87 -2.39 -0.57; Ti -2.97 -2.39 -0.57"}, "rearranged structure": {"energy_over_the_terrace_site_eV": -1.033, "nearest_neighbours_A": "1 Ti at 2.77, 2 Ti at 2.87, 2 Ti at 2.92, 1 Ti at 3.07, 2 Ti at 3.08", "distance_beyond_the_edge's_row_A": -0.17, "height_over_the_edge's_row_A": 0.57, "most_displaced_atom_of_the_slab": "Ti, by 2.49 Å, with its neighbours 1 Ti at 2.31 Å", "adatom's_Hirshfeld_moment_muB_along_the_top_layer's": 0.02, "change_in_the_work_function_eV": -0.03, "atoms_around_the_adatom_A": "Sn 0.00 0.00 0.00; Ti 0.00 2.76 -0.22; Ti -1.50 -2.25 -0.96; Ti 1.50 -2.25 -0.97; Ti 2.86 0.25 -0.49; Ti -2.86 0.25 -0.49; Ti 0.00 -1.09 -2.87; Ti 1.42 1.43 -2.33; Ti -1.42 1.43 -2.33"}}, "clean_surface": {"work_function_eV": {"PBEsol": 4.04, "r²SCAN+rVV10": 3.88, "RPBE": 3.73}, "largest_Hirshfeld_moment_of_an_atom_muB": {"PBEsol": 0.6, "r²SCAN+rVV10": 1.8, "RPBE": 1.23}}, "free_atom": {"moment_muB": {"PBEsol": 2.0, "r²SCAN+rVV10": 2.0, "RPBE": 2.0}, "has_fractional_occupations_in": ["PBEsol"]}, "notes_on_the_results": {"doubts": ["The search met a structure in which the atom has gone beneath the surface, or displaced or reacted with its atoms, and which is 0.46 eV lower in PBEsol and 0.60 eV lower in r²SCAN+rVV10. So any barriers are those of a metastable adatom. In PBEsol that structure is the exchange's end.", "The separate search in r²SCAN+rVV10 gave a lower barrier for descending by a hop. Its saddle isn't quite PBEsol's, so the difference may be a missed path's, and not the functional's.", "For the saddle on the terrace, the program warned in PBEsol that it couldn't confirm the electronic state as the lowest."]}, "run_times": ["r²SCAN+rVV10 relaxation of a bulk metal in the DFT code (2 atoms): 12 s on 8 vCPUs (AMD EPYC).", "r²SCAN+rVV10 relaxation of a clean slab (108 atoms): 9,922 s on 16 vCPUs (AMD EPYC).", "PBEsol relaxation of a bulk metal in the DFT code (2 atoms): 9 s on 8 vCPUs (AMD EPYC).", "PBEsol relaxation of a clean slab, 2 runs (108 atoms): 1,695 to 2,604 s each on 16 vCPUs (AMD EPYC, Intel Xeon).", "search for sites and paths on the learned potential PET-MAD-S v1.6.0 (109 atoms): 562 s on 8 vCPUs (Intel Xeon).", "PBEsol single points that steer the search in the DFT code, 11 runs (109 atoms): 25 to 64 s each on one H100.", "search for sites and paths on the learned potential PET-MAD-S v1.6.0, corrected to the DFT points so far, 13 runs (109 atoms): 539 to 1,338 s each on 8 vCPUs (AMD EPYC, Intel Xeon).", "PBEsol points that settle a minimum, and its search for lower states, in the DFT code, 4 runs (109 atoms): 80 to 114 s each on one H100.", "PBEsol points that settle a saddle, and its search for lower states, in the DFT code, 5 runs (109 atoms): 85 to 139 s each on one H100.", "PBEsol single point of a clean slab, with the search for lower states, in the DFT code (108 atoms): 4,026 s on 16 vCPUs (Intel Xeon 6975P-C).", "PBEsol states of a free atom in the DFT code (1 atoms): 70 s on 8 vCPUs (AMD EPYC).", "PBEsol single points for the adatom's vibrations in the DFT code, 6 runs (109 atoms): 57 to 117 s each on one H100.", "r²SCAN+rVV10 single point of a clean slab, with the search for lower states, in the DFT code (108 atoms): 2,130 s on 16 vCPUs (AMD EPYC).", "r²SCAN+rVV10 states of a free atom in the DFT code (1 atoms): 148 s on 8 vCPUs (AMD EPYC).", "r²SCAN+rVV10 points that settle a minimum, and its search for lower states, in the DFT code, 14 runs (109 atoms): 73 to 259 s each on one H100.", "r²SCAN+rVV10 points that settle a saddle, and its search for lower states, in the DFT code, 24 runs (109 atoms): 59 to 233 s each on one H100.", "r²SCAN+rVV10 single points that steer the search in the DFT code, 11 runs (109 atoms): 25 to 77 s each on one H100.", "search for sites and paths on the learned potential PET-MAD-S v1.6.0, corrected to the DFT points so far, 2 runs (109 atoms): 509 to 565 s each on 16 vCPUs (Intel Xeon).", "RPBE relaxation of a bulk metal in the DFT code (2 atoms): 9 s on 8 vCPUs (AMD EPYC).", "RPBE relaxation of a clean slab, 2 runs (108 atoms): 930 to 3,519 s each on 16 vCPUs (Intel Xeon).", "RPBE single point of a clean slab, with the search for lower states, in the DFT code (108 atoms): 2,625 s on 16 vCPUs (AMD EPYC 9755).", "RPBE states of a free atom in the DFT code (1 atoms): 39 s on 8 vCPUs (AMD EPYC).", "RPBE points that settle a minimum, and its search for lower states, in the DFT code, 3 runs (109 atoms): 66 to 74 s each on one H100.", "RPBE points that settle a saddle, and its search for lower states, in the DFT code, 5 runs (109 atoms): 70 to 154 s each on one H100."]}